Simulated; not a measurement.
{"property": "core-level binding energies and their shifts (XPS)", "surface": "Si(100)-(2×1), with one NH₂ and one H on each dimer, and every NH₂ on the same side of the row", "species": "SiCl4 (silicon tetrachloride), adsorbed whole. Its Si is bonded to 1 N of the surface.", "structure_from": "r²SCAN+rVV10 in our DFT code relaxed it, after a search with a learned potential. It's the lowest structure found in which the adsorbate stays whole, and its reactions, which may lead lower, weren't searched for. In that functional it lies at -0.41 eV from the clean slab and the free adsorbate.", "series": ["Core levels after adsorption of the chlorosilanes on Si(100)-(2×1), with one NH₂ and one H on each dimer, and every NH₂ on the same side of the row, changing the number of Cl", "Core levels after adsorption of the methylchlorosilanes on Si(100)-(2×1), with one NH₂ and one H on each dimer, and every NH₂ on the same side of the row, changing the number of Cl", "Core levels after adsorption of the compounds SiX4 on Si(100)-(2×1), with one NH₂ and one H on each dimer, and every NH₂ on the same side of the row, changing the ligands", "Core levels after adsorption of the compounds MCl4 on Si(100)-(2×1), with one NH₂ and one H on each dimer, and every NH₂ on the same side of the row, changing the central atom M", "Core levels after adsorption of SiCl4 on Si(100), changing how the surface is ended"], "slab": "The slab was cut from the bulk crystal, with 7 atomic layers and an H-capped back. The lowest 2 layers and their H are held. The top's arrangement is the lowest in DFT of several that annealing with the learned potential PET-MAD-S proposed. Here its cell has 57 Si, 28 H, 4 N and 4 Cl in all, on 1.18 nm², which makes 0.85 of the added species per nm².", "definition": "A binding energy is the energy that takes one electron out of that atom's core shell, with the other electrons relaxed and the nuclei held, as in the main line of an X-ray photoelectron spectrum (XPS). It counts from the clean face's vacuum level, with the substrate's own lines held where they are on the clean face, as spectra are aligned in practice. A measured spectrum counts from the sample's Fermi level, and so lies several eV lower, so it's the distances between the lines here, the substrate's included, that compare with one. A shift is this line less the other, so that a positive one is a higher binding energy. Its initial-state part is the change in the depth of the shell's Kohn–Sham level without a hole, and its final-state part is the rest, which is negative where the hole is better screened. Satellites, multiplets and vibrations are left out.", "method": "Plane-wave PAW DFT in VASP 6.6.1, in r²SCAN, HSE06 and PBEsol, all on that one structure, with a cutoff of 450 eV, real-space projectors, Gaussian smearing of 0.05 eV, a shifted 2×2 mesh, and the Coulomb kernel cut off across the vacuum. The PAW files are Si_GW, H, N_GW and Cl_GW. Each energy is the difference of two self-consistent total energies, with and without the hole (ΔSCF). The hole is spherical and has no spin, and the rest of the core is frozen. The runs have no spin. The electron leaves the slab. Our own classical correction turns the thin slab, with a hole in every cell, into a thick solid with one hole. It treats the hole as a charge in a layered dielectric (after Komsa and Pasquarello, Phys. Rev. Lett. 110, 095505, 2013), whose permittivity is the slab's own answer to a field in r²SCAN. With a hole the bands' fillings are held, with few or no empty bands, so VASP's warnings of too few bands and of their order are expected. The energy is minimised until a step gains under 3 meV, or for at most 16 steps (twice, if those still gain over 30), in PBEsol from the ground state's orbitals, and then in each other functional from the last one's. That aims at the state which grows out of the ground state, though where the hole pulls an empty level down, electrons can drift into it. HSE06 took one point of that mesh, plus r²SCAN's change from there to the whole mesh. Charges are Bader's, from critic2, and count the hole's own. They're only a rough guide to a shift, since a hole makes its atom's basin swell, and the border between two atoms of one element moves easily. So a species' gain of Bader electrons overstates what the hole draws from the slab, most of all where its atom is bonded to the surface. A bond here is a distance within about 0.4 Å of the sum of two covalent radii.", "scale": "The calculation gives only differences, so each functional is made to match one measured line of each element, which no shift depends on: Si 2p3/2 at 107.1 eV in SiH4 gas (our estimate from the 107.3 eV that Ozaki et al., 2016 give for Si 2p, which we take for the doublet's centre); Cl 2p3/2 at 207.39 eV in HCl gas (as given by Beach, 1985); N 1s at 405.52 eV in NH3 gas (as given by Jana and Herbert, 2023).", "known_errors": "Our lab check was on bare and ended faces of Si, Ge, diamond and SiC, small organic molecules on Si and Ge, and bare III–V faces. r²SCAN missed 31 measured shifts between two lines of one element in one sample by 0.12 eV on average, or 25% of their mean size (HSE06 by 0.12 eV and PBEsol by 0.14 eV), and by 0.6 at most, and had the right sign in 24 of the 25 of 0.2 eV or more. It missed 6 distances between lines of unlike elements by 0.17 eV on average, or 0.06% (HSE06 by 0.16 eV and PBEsol by 0.24 eV), and by 0.3 at most. In a change of those from one species or surface to another it missed by 0.23 eV, or 25% of the changes' mean size. That met our own marks. It had no case like this one, with such a species on this sort of substrate, so these values' errors may be larger. On the molecules by which we chose the PAW files, r²SCAN's shifts differed on average from those of all-electron PySCF, whose whole core relaxes, by 0.18 eV for Si (7%; 6 molecules; 0.11 eV in the final-state part alone), 0.09 eV for Cl (3%; 7 molecules; 0.03 eV in the final-state part alone) and 0.04 eV for N (1%; 8 molecules; 0.02 eV in the final-state part alone). In tests on a few insulators and semiconductors, a line moved by 0.03 eV on average and 0.16 at most with the holes twice as far apart, at the same coverage (21 holes, in PBEsol); by 0.03 eV on average and 0.10 at most with a thicker slab (9 holes, in PBEsol); by 0.01 eV on average and 0.08 at most with a finer k-mesh (15 holes, in PBEsol); by 0.03 eV on average and 0.13 at most with a cutoff of 600 eV and exact projectors (9 holes, in r²SCAN). No shift of a surface species from a free molecule was checked against measurements, and such a one also has the error of the face's vacuum level. The lines are for this coverage, and include the field of the species in the other cells. In three PBEsol tests outside metals, a quarter of the coverage moved a line by 0.14 to 0.37 eV, or 14 to 27% of the species' change to the vacuum level. A line also depends on its structure: bonds 0.02 Å shorter moved one molecule's Hf 4f by 0.22 eV.", "substrate": {"about": "Its own lines are of a hole on one atom near the clean slab's middle, which is only 6 Å under its outermost atoms, moved by their initial-state shifts to the mean of that element's atoms there.", "binding_energy_eV": {"Si 2p3/2": {"r²SCAN": 103.25, "HSE06": 103.36, "PBEsol": 103.39}}, "standard_deviation_of_those_atoms'_levels_in_r²SCAN_eV": {"Si": 0.16}, "electronic_permittivity_in_the_slab's_middle_in_r²SCAN": 11.3, "change_of_the_vacuum_level_from_the_clean_face's_in_r²SCAN_eV": 1.04}, "lines": [{"line": "Si 2p3/2", "atom": "Si1", "which_is": "Si in SiCl4, bonded to 4 Cl, and to N of the surface", "atoms_like_it_with_itself": 1, "bond_lengths_ang": {"Cl": [2.08, 2.1, 2.11, 2.13], "surface N": [1.99]}, "height_over_the_clean_face's_outermost_heavy_atom_ang": 1.4, "doubt": "Its energy was slow to settle, probably as electrons drifted into a level that the hole pulls down. So every functional's value may include some or all of that transfer, and a measured line may be split, or lie higher. ", "binding_energy_eV": {"r²SCAN": 107.55, "HSE06": 107.67, "PBEsol": 107.27}, "shifts": [{"from": "the substrate's own line", "eV": {"r²SCAN": 4.3, "HSE06": 4.31, "PBEsol": 3.89}, "initial-state_part_in_r²SCAN_eV": 3.06, "final-state_part_in_r²SCAN_eV": 1.24}, {"from": "free SiCl4's Si bonded to 4 Cl", "eV": {"r²SCAN": -2.65, "HSE06": -2.61, "PBEsol": -2.71}, "initial-state_part_in_r²SCAN_eV": -0.92, "final-state_part_in_r²SCAN_eV": -1.73}], "in_r²SCAN": {"bader_charge_without_and_with_the_hole_e": [2.89, 2.17], "species'_gain_of_bader_electrons_with_the_hole": 0.39, "correction_for_the_hole's_images_already_included_eV": 3.05}}, {"line": "Cl 2p3/2", "atom": "Cl2", "which_is": "Cl in SiCl4, bonded to Si", "atoms_like_it_with_itself": 1, "bond_lengths_ang": {"Si": [2.13]}, "height_over_the_clean_face's_outermost_heavy_atom_ang": 2.9, "binding_energy_eV": {"r²SCAN": 203.16, "HSE06": 203.14, "PBEsol": 203.16}, "shifts": [{"from": "free SiCl4's Cl bonded to Si", "eV": {"r²SCAN": -3.56, "HSE06": -3.58, "PBEsol": -3.53}, "initial-state_part_in_r²SCAN_eV": -2.14, "final-state_part_in_r²SCAN_eV": -1.42}], "in_r²SCAN": {"bader_charge_without_and_with_the_hole_e": [-0.74, 0.02], "species'_gain_of_bader_electrons_with_the_hole": 0.12, "correction_for_the_hole's_images_already_included_eV": 3.29}}, {"line": "Cl 2p3/2", "atom": "Cl3", "which_is": "Cl in SiCl4, bonded to Si", "atoms_like_it_with_itself": 3, "bond_lengths_ang": {"Si": [2.11]}, "height_over_the_clean_face's_outermost_heavy_atom_ang": 0.1, "binding_energy_eV": {"r²SCAN": 203.64, "HSE06": 203.64, "PBEsol": 203.6}, "shifts": [{"from": "free SiCl4's Cl bonded to Si", "eV": {"r²SCAN": -3.08, "HSE06": -3.08, "PBEsol": -3.1}, "initial-state_part_in_r²SCAN_eV": -1.23, "final-state_part_in_r²SCAN_eV": -1.85}], "in_r²SCAN": {"bader_charge_without_and_with_the_hole_e": [-0.75, -0.04], "species'_gain_of_bader_electrons_with_the_hole": 0.15, "range_of_the_like_atoms'_initial-state_shifts_from_this_one_eV": [-0.12, 0.05], "correction_for_the_hole's_images_already_included_eV": 2.92}}, {"line": "N 1s", "atom": "N4", "which_is": "surface N bonded to 2 H and Si, and to Si of the species", "atoms_like_it_with_itself": 1, "bond_lengths_ang": {"H": [1.02, 1.03], "Si": [1.86], "species Si": [1.99]}, "height_over_the_clean_face's_outermost_heavy_atom_ang": 0.0, "binding_energy_eV": {"r²SCAN": 403.81, "HSE06": 403.85, "PBEsol": 403.74}, "in_r²SCAN": {"bader_charge_without_and_with_the_hole_e": [-1.69, -1.5], "correction_for_the_hole's_images_already_included_eV": 2.81}}], "agreement_of_the_functionals": {"shifts_whose_sign_they_agree_on": 4, "shifts_whose_sign_they_disagree_on": 0, "their_mean_span": "0.15 eV, or 4% of the shifts' mean size"}, "clean_face's_top_atoms'_binding_energies_in_r²SCAN_eV": ["N bonded to 2 H and Si, 0.0 Å deep: 402.50", "Si bonded to N and 3 Si, 1.7 Å deep: 103.94", "Si bonded to H and 3 Si, 1.7 Å deep: 103.53", "Si bonded to 4 Si, 2.9 Å deep: 103.11"], "structure": {"about": "In Å, with z along the outward normal. The atoms with lines are numbered, and the rest of the species and the slab's nearest atoms follow.", "cell_ang": [[10.872, 0.0, 0.0], [0.0, 10.872, 0.0], [0.0, 0.0, 24.0]], "atoms": ["Si1 0.00 0.00 0.00", "Cl2 0.83 1.30 1.47", "Cl3 -0.54 1.60 -1.26", "N4 -0.72 -1.17 -1.44", "Cl 1.79 -1.08 -0.20", "Cl -1.49 -0.77 1.23", "H -1.65 -0.79 -1.61", "H -0.92 -2.09 -1.04", "Si 0.04 -1.45 -3.11", "H 2.74 1.31 -0.62", "H -3.43 1.95 -1.67", "H 2.19 2.74 -1.20", "H 2.09 -3.61 -1.71", "H -0.58 4.71 -1.68", "N -2.86 -3.59 -1.41", "H -3.56 -2.87 -1.23", "Si -1.75 -2.36 -4.36", "N 2.82 1.97 -1.38", "H 4.90 -0.78 -1.69", "Si 0.99 0.42 -4.18", "Si 1.74 -3.17 -3.09"]}, "run_times": ["the ground state of a slab in VASP, in PBEsol and then r²SCAN, with its answer to a field (93 atoms): 464 s on 16 vCPUs (AMD EPYC).", "the ground state of a slab in VASP, in PBEsol and then r²SCAN and then HSE06 (93 atoms): 488 s on 16 vCPUs (Intel Xeon).", "a core hole of a slab in VASP, in PBEsol and then r²SCAN, 4 runs (93 atoms): 273 to 480 s each on 16 vCPUs (AMD EPYC, Intel Xeon).", "a core hole of a slab in VASP, in PBEsol and then r²SCAN and then HSE06, 4 runs (93 atoms): 358 to 481 s each on 16 vCPUs (AMD EPYC, Intel Xeon)."]}